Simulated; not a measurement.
{"guest": "Cu", "face": "CoSi(100)", "about": "Cu in place of Co, from the face inwards. That bears on whether it gathers at the face of a growing film of CoSi, or is buried in it. The face was cut from the crystal with a = 4.42 Å, with Co and Si outermost. In r²SCAN+rVV10 a thinner clean slab has a lower magnetic state, which isn't used.", "method": "Plane-wave PAW DFT in VASP 6.6.1, with its usual datasets at 450 eV. rev-vdW-DF2 made the structures, from the proposals of the learned potential PET-MAD. RPBE, BEEF-vdW and r²SCAN+rVV10 are single points on those, with all lengths scaled to each one's own lattice. The face is an ideal one, in a small cell with no other defect, and energies are electronic unless they say otherwise. The slab is Co40Si40, 9.7 Å thick with its lowest 24 atoms held, in a cell of 0.78 nm² by 23.3 Å. Its k-mesh is 3×3 for structures and 4×4 shifted for energies, which are extrapolated from a Gaussian smearing of 0.2 eV, and have a dipole correction. The slab's runs have no spin, and each state was tested for a magnet from one start in rev-vdW-DF2. Against rev-vdW-DF2's, lengths are +0.9% in RPBE, +0.3% in BEEF-vdW, -0.9% in r²SCAN+rVV10. The guest is counted from solid Cu, and the atom that it replaces from ferromagnetic solid Co, which needn't be in equilibrium with this compound.", "search": "One Co atom was replaced in each of 4 of its planes. At each site, PET-MAD relaxed 32 starts up to 1.5 Å off the site, and DFT the lowest one or two that stayed within 2.4 Å of it and left the other atoms on theirs. Any structure in which whole planes of the film had slid was set aside, even if lower, since these values are for the unfaulted film. The guest may be lower between the atoms, on top of the face, or where a neighbour has filled the site, none of which is sought here, and nor is any barrier.", "known_errors": ["Our check against measurements, mostly quoted ones, had only lone atoms in pure metals, with no halogen and only two on a lattice site. It added the interstitials' zero-point energies. For the deepest H's energy against the enthalpy of solution in the bulk, in 14 cases (H), rev-vdW-DF2 was off by a mean 0.11 eV (24% of their mean size), and by 21% in the changes between them, which met our mark. The first figure is 42% in RPBE, 52% in BEEF-vdW and 23% in r²SCAN+rVV10. For the face's state against the deepest, beside the enthalpy of segregation, in 15 cases (C, S, Si and H), rev-vdW-DF2 was off by a mean 0.29 eV (23% of their mean size), and by 56% in the changes between them, which missed our mark. The first figure is 25% in RPBE, 25% in BEEF-vdW and 30% in r²SCAN+rVV10. Those on a lattice site were off by 0.70 eV (50%) and 0.75 eV (79%), against measurements that we had marked beforehand as weak.", "In random samples, the differences between a case's states and tops moved by a mean 0.01 eV (1% of their mean size) and at most 0.10 eV, in 174 cases, with two more k-points each way in rev-vdW-DF2. Lone atoms' formation energies then moved by a mean 0.01 eV (1% of their mean size) and at most 0.14 eV, in 171 cases. The Bader charges' grid wasn't tested.", "Our DFT code, a second code with its own datasets, differed on the energies between states and tops by a mean 0.02 eV (1% of their mean size) and at most 0.14 eV, in 122 cases, and in r²SCAN+rVV10 by a mean 0.02 eV (1% of their mean size) and at most 0.15 eV, in 122 cases. It didn't repeat the formation energies.", "On lattice sites, a larger slab moved those differences in rev-vdW-DF2 by a mean 0.11 eV (13% of their mean size) and at most 0.53 eV, in 18 cases, and the formation energies by a mean 0.09 eV (5% of their mean size) and at most 0.59 eV, in 20 cases.", "Between the atoms, a larger slab moved those differences in rev-vdW-DF2 by a mean 0.08 eV (4% of their mean size) and at most 0.37 eV, in 9 cases, and the formation energies by a mean 0.05 eV (4% of their mean size) and at most 0.20 eV, in 9 cases.", "With three times the starts, on the same potential, 1 of 119 states and 1 of 15 tops were new or over 0.05 eV lower."], "sites": [{"site_under_the_outermost_atoms_Å": 0.1, "the_guest_lies": "in the site", "formation_energy_eV": {"rev-vdW-DF2": 0.31, "RPBE": 0.33, "BEEF-vdW": 0.34, "r²SCAN+rVV10": 0.14, "range": "0.20 eV, 71% of their mean size", "signs": "agree"}, "energy_over_that_at_4.3_Å_eV": {"rev-vdW-DF2": -0.93, "RPBE": -0.89, "BEEF-vdW": -0.94, "r²SCAN+rVV10": -0.97, "range": "0.08 eV, 9% of their mean size", "signs": "agree"}, "in_rev-vdW-DF2": {"move_off_the_site_Å": 0.13, "height_over_the_clean_face's_outermost_atoms_Å": 0.06, "nearest_neighbours_Å": {"Si": [2.33, 2.41, 2.44, 2.48, 2.5], "Co": [2.64, 2.66, 2.72]}, "bader_charge_e": -0.15, "largest_move_of_a_film_atom_Å": 0.11, "it_and_its_neighbours_Å": "Cu 0.00 0.00 0.06; Si -2.21 -0.10 -0.67; Si 2.30 -0.10 -0.67; Si 0.89 2.27 0.02; Si 0.88 -2.32 0.01; Si 0.06 -0.97 -2.25; Co -1.29 2.12 -0.83; Co 0.94 1.19 -2.13; Co -1.27 -2.22 -0.86"}}, {"site_under_the_outermost_atoms_Å": 0.9, "the_guest_lies": "in the site", "formation_energy_eV": {"rev-vdW-DF2": 0.86, "RPBE": 0.86, "BEEF-vdW": 0.91, "r²SCAN+rVV10": 0.73, "range": "0.18 eV, 21% of their mean size", "signs": "agree"}, "energy_over_that_at_4.3_Å_eV": {"rev-vdW-DF2": -0.39, "RPBE": -0.36, "BEEF-vdW": -0.37, "r²SCAN+rVV10": -0.39, "range": "0.03 eV, 8% of their mean size", "signs": "agree"}, "in_rev-vdW-DF2": {"move_off_the_site_Å": 0.22, "height_over_the_clean_face's_outermost_atoms_Å": -0.65, "nearest_neighbours_Å": {"Si": [2.38, 2.43, 2.45, 2.49, 2.49, 2.52], "Co": [2.64, 2.66, 2.67, 2.82, 2.9]}, "bader_charge_e": -0.08, "largest_move_of_a_film_atom_Å": 0.24, "it_and_its_neighbours_Å": "Cu 0.00 0.00 -0.65; Si 2.29 0.05 0.01; Si -0.82 2.28 -0.59; Si -0.83 -2.30 -0.56; Si 1.44 1.34 -2.19; Si 0.06 -0.86 -2.99; Si -2.39 0.01 0.14; Co 1.40 -2.16 -0.08; Co -2.07 -0.89 -2.08; Co 1.39 2.22 -0.10; Co -0.80 1.28 -3.03; Co 2.30 -0.88 -2.18"}}, {"site_under_the_outermost_atoms_Å": 3.0, "the_guest_lies": "in the site", "formation_energy_eV": {"rev-vdW-DF2": 1.1, "RPBE": 1.09, "BEEF-vdW": 1.17, "r²SCAN+rVV10": 0.95, "range": "0.22 eV, 20% of their mean size", "signs": "agree"}, "energy_over_that_at_4.3_Å_eV": {"rev-vdW-DF2": -0.14, "RPBE": -0.13, "BEEF-vdW": -0.12, "r²SCAN+rVV10": -0.16, "range": "0.04 eV, 29% of their mean size", "signs": "agree"}, "in_rev-vdW-DF2": {"move_off_the_site_Å": 0.09, "height_over_the_clean_face's_outermost_atoms_Å": -2.98, "nearest_neighbours_Å": {"Si": [2.4, 2.41, 2.42, 2.43, 2.46, 2.49, 2.68], "Co": [2.61, 2.63, 2.66, 2.69, 2.72, 2.75]}, "bader_charge_e": -0.12, "largest_move_of_a_film_atom_Å": 0.2, "it_and_its_neighbours_Å": "Cu 0.00 0.00 -2.98; Si -2.24 0.02 -2.14; Si -1.37 -1.39 -4.39; Si 0.03 0.83 -5.25; Si 0.86 -2.27 -2.96; Si 0.90 2.29 -2.95; Si 2.33 0.03 -2.11; Co 0.88 -1.27 -0.87; Co -1.26 2.16 -2.14; Co 2.14 0.87 -4.29; Si 0.03 0.90 -0.46; Co -1.30 -2.21 -2.17; Co -2.21 0.85 -4.33; Co 0.88 -1.32 -5.22"}}, {"site_under_the_outermost_atoms_Å": 4.3, "the_guest_lies": "in the site", "formation_energy_eV": {"rev-vdW-DF2": 1.25, "RPBE": 1.22, "BEEF-vdW": 1.28, "r²SCAN+rVV10": 1.12, "range": "0.16 eV, 13% of their mean size", "signs": "agree"}, "in_rev-vdW-DF2": {"move_off_the_site_Å": 0.02, "height_over_the_clean_face's_outermost_atoms_Å": -4.35, "nearest_neighbours_Å": {"Si": [2.39, 2.4, 2.41, 2.42, 2.49, 2.49, 2.49], "Co": [2.64, 2.65, 2.66, 2.7, 2.7, 2.71]}, "bader_charge_e": -0.14, "largest_move_of_a_film_atom_Å": 0.09, "it_and_its_neighbours_Å": "Cu 0.00 0.00 -4.35; Si -2.24 -0.03 -5.20; Si -1.37 1.37 -2.94; Si 0.86 2.25 -4.38; Si 0.03 -0.85 -2.08; Si 0.90 -2.32 -4.38; Si 2.32 -0.04 -5.23; Si 0.03 -0.89 -6.67; Co 2.14 -0.90 -3.08; Co -1.26 -2.15 -5.24; Co 0.91 1.27 -6.50; Co -1.29 2.20 -5.23; Co 0.88 1.32 -2.17; Co -2.21 -0.88 -3.04"}}], "doubts": ["Some of these results are doubtful; see the notes after them."], "notes_on_the_results": {"doubts": ["The clean slab may be a magnet, as its test with spin gave no usable energy."]}, "run_times": ["rev-vdW-DF2 single points on a crystal at several volumes in VASP, 3 runs (1 to 8 atoms): 406 to 525 s each on 16 vCPUs (AMD EPYC).", "RPBE single points on a crystal at several volumes in VASP, 3 runs (1 to 8 atoms): 24 to 93 s each on 16 vCPUs (AMD EPYC).", "BEEF-vdW single points on a crystal at several volumes in VASP, 3 runs (1 to 8 atoms): 333 to 598 s each on 16 vCPUs (AMD EPYC).", "r²SCAN+rVV10 single points on a crystal at several volumes in VASP, 3 runs (1 to 8 atoms): 81 to 354 s each on 16 vCPUs (AMD EPYC).", "a search with the learned potential PET-MAD, 5 runs (80 atoms): 47 to 114 s each on 16 vCPUs (AMD EPYC, Intel Xeon).", "rev-vdW-DF2 relaxation of a slab in VASP, with the learned potential PET-MAD choosing the steps, 6 runs (80 atoms): 978 to 1,656 s each on 16 vCPUs (AMD EPYC).", "rev-vdW-DF2 single point on a slab in VASP, with Bader's charges by critic2, 5 runs (80 atoms): 752 to 1,204 s each on 16 vCPUs (AMD EPYC, Intel Xeon).", "RPBE, BEEF-vdW and r²SCAN+rVV10 single points on a slab in VASP, 5 runs (80 atoms): 2,099 to 5,098 s each on 16 vCPUs (AMD EPYC).", "rev-vdW-DF2 test for spin in VASP, 5 runs (80 atoms): 7,427 to 12,142 s each on 16 vCPUs (AMD EPYC, Intel Xeon)."]}